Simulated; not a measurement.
{"formula": "LaAgO3", "space_group": "Pbcm", "property": "Seebeck coefficient against doping and temperature", "of": {"carriers": "holes"}, "method": {"name": "Boltzmann equation at a constant relaxation time, on HSE06's bands with spin–orbit coupling, as our own script fitted them to its levels and r²SCAN's", "program": "The DFT code and BoltzTraP2 26.3.1", "known_error": "In our only tests with gaps over 1 eV in r²SCAN, on three oxides and TiCoSb, whose gaps reach 2.2 eV, it fell short of all 14 measured coefficients, typically by a third."}, "notes": ["BoltzTraP2 interpolated the bands from 188 k-points that symmetry leaves distinct, and misses further points near the edges by about 2 meV.", "Each mass is that of one parabolic band with as many holes and the same conductivity or Seebeck coefficient.", "The values without an axis are for grains of all orientations side by side.", "While one sign of carrier conducts, the coefficient depends on how the relaxation time changes with energy, and not on its length. The second set of values has scattering in proportion to the density of states, which in doped crystals missed measurements by more, nearly always falling short, and sometimes had the wrong sign.", "Doping only moves the Fermi level in the static crystal's bands, which is crude at 10²¹ per cm³. Phonon drag and polarons are left out, and whether the crystal can be so doped or so heated isn't calculated.", "The remaining notes are on the crystal's structure and ground state.", "In our tests on oxides and fluorides of Cu or Ag that is beyond divalent, the gap in r²SCAN was typically 45 to 65% narrower than HSE06's, which may itself be too wide."], "caution": "Some of these results are doubtful; see the notes after them.", "structure": {"cell": {"a": 4.018, "b": 13.094, "c": 5.7}, "sites": [["Ag", "4d", 0.0773, 0.1721, 0.25], ["La", "4d", 0.2623, 0.9182, 0.25], ["O", "4c", 0.8305, 0.25, 0], ["O", "8e", 0.255, 0.0796, 0.0068]], "relaxed_in": "r²SCAN", "starting_structure": "a calculated one from the Open Quantum Materials Database"}, "values": {"net_doping_per_cm3": [1e+18, 1e+19, 1e+20, 1e+21], "seebeck_coefficient_microvolt_per_K": {"300 K": [704, 506, 309, 130], "600 K": [788, 589, 392, 199], "900 K": [829, 631, 433, 236]}, "seebeck_coefficient_with_scattering_by_density_of_states_microvolt_per_K": {"300 K": [651, 453, 258, 78], "600 K": [731, 532, 335, 142], "900 K": [779, 580, 382, 186]}, "seebeck_coefficient_by_axis_microvolt_per_K": {"a": {"300 K": [732, 534, 338, 163], "600 K": [817, 619, 421, 226], "900 K": [852, 654, 455, 257]}, "b": {"300 K": [694, 496, 299, 113], "600 K": [769, 571, 373, 179], "900 K": [812, 614, 415, 219]}, "c": {"300 K": [703, 505, 308, 133], "600 K": [790, 592, 394, 202], "900 K": [831, 633, 434, 238]}}, "conductivity_over_relaxation_time_1e18_per_ohm_m_s": {"300 K": [0.0086, 0.086, 0.85, 7.7], "600 K": [0.0064, 0.064, 0.63, 5.8], "900 K": [0.0046, 0.046, 0.46, 4.3]}, "conductivity_over_relaxation_time_by_axis_1e18_per_ohm_m_s": {"a": {"300 K": [0.0038, 0.038, 0.38, 4.0], "600 K": [0.0036, 0.036, 0.36, 3.6], "900 K": [0.003, 0.03, 0.3, 2.9]}, "b": {"300 K": [0.01, 0.1, 1.0, 8.8], "600 K": [0.0069, 0.068, 0.68, 5.9], "900 K": [0.0045, 0.045, 0.45, 4.1]}, "c": {"300 K": [0.012, 0.12, 1.1, 10], "600 K": [0.0087, 0.087, 0.86, 7.9], "900 K": [0.0063, 0.063, 0.63, 5.9]}}, "fermi_level_below_the_valence_band_top_eV": {"300 K": [-0.15, -0.09, -0.03, 0.05], "600 K": [-0.36, -0.24, -0.12, 0.01], "900 K": [-0.6, -0.42, -0.24, -0.05]}, "conductivity_mass_in_electron_masses": {"300 K": [3.3, 3.3, 3.3, 3.7], "600 K": [4.4, 4.4, 4.5, 4.9], "900 K": [6.1, 6.1, 6.2, 6.6]}, "seebeck_mass_in_electron_masses": {"300 K": [5.1, 5.1, 5.1, 5.0], "600 K": [4.9, 4.9, 4.9, 4.8], "900 K": [4.5, 4.5, 4.5, 4.4]}, "highest_power_factor_over_relaxation_time_1e10_W_per_m_K2_s": {"300 K": 13, "600 K": 23, "900 K": 24}, "doping_at_that_power_factor_per_cm3": {"300 K": 7e+20, "600 K": 1e+21, "900 K": 1e+21}, "seebeck_coefficient_at_that_power_factor_microvolt_per_K": {"300 K": 156, "600 K": 199, "900 K": 236}, "gap_of_these_bands_eV": 2.71}, "ground_state": {"method": "r²SCAN", "program": "dft", "energy_above_hull_meV_per_atom": 0, "magnetic_order": "none"}, "notes_on_the_results": {"notes": ["The bands are r²SCAN's, corrected by a fit to HSE06's own levels at 50 k-points. Near the edges the fit misses a point that is left out of it by about 11 meV, on average.", "The bands have a gap of 2.71 eV, against a gap of 1.54 eV in r²SCAN with spin–orbit coupling. HSE06 places f bands only roughly, so these results would be unreliable if the narrow f bands of La lay near a band edge, which this calculation doesn't tell.", "Within 0.3 eV of their top, the valence bands have maxima at a point near k = (0, 0, 0.32) (2 valleys), at the zone-boundary point k = (0.5, 0, 0) (one valley, 0.08 eV lower), at a point near k = (0, 0.5, 0.35) (2 valleys, 0.09 eV lower), at the zone-boundary point k = (0.5, 0.5, 0) (one valley, 0.12 eV lower) and further off at other points. Here k is in the reciprocal axes of the conventional cell. Near the valence band's top the fit misses one of HSE06's own levels by 48 meV, so a valley there may be only the fit's, and the holes' masses and coefficients may be well off. Valleys with a barrier of under 15 meV between them count as one.", "The highest power factor is sought among the dopings of 10¹⁷ to 10²¹ per cm³ that give the coefficient the carriers' own sign, and leave the Fermi level within 0.5 eV of the gap. At 600 and 900 K it is still rising at one of those limits.", "The remaining notes are on the crystal's structure and ground state.", "Learned potentials relaxed some other structures of this formula and put them higher, and DFT didn't calculate them, so one may still be lower."]}, "run_times": {"this_property": ["r²SCAN+SOC single point with band energies, 6 runs (20 atoms, 32 k-points): from 12 s (bands at 8 k-points) to 43 s (bands at 65 k-points) on 16 vCPUs (AMD EPYC), summing to 2.5 min.", "Gaussian-process model of a hybrid's correction to the bands, 4 runs: 2 to 3 s each on 4 vCPUs (AMD EPYC), summing to 9 s.", "HSE06+SOC single point with band energies, 6 runs (20 atoms, 18 k-points, light settings): from 96 s to 4.0 min (both of those: bands at 6 k-points) on 32 vCPUs (Intel Xeon), summing to 15 min.", "BoltzTraP2, band interpolation and Boltzmann transport (20 atoms, 22 bands, 188 irreducible k-points): 6 s on 4 vCPUs (AMD EPYC).", "BoltzTraP2, band interpolation and search for valleys (20 atoms, 22 bands, 188 irreducible k-points): 3 s on 4 vCPUs (AMD EPYC).", "Together these used 8.5 vCPU-hours."]}}